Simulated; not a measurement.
{"formula": "C8H8CdN6S2", "space_group": "P2_1/c", "property": "band gap", "method": {"name": "HSE06, without phonons or spin–orbit coupling, but for the values that name the coupling", "program": "dft"}, "notes": ["Coordinates of k are in the reciprocal axes of the conventional cell."], "values": {"band_gap_eV": 5.41, "gap_type": "indirect, but nearly direct", "valence_top_at": "Γ", "conduction_bottom_at": "zone-boundary point k = (0.5, 0, 0)", "least_direct_gap_eV": 5.42, "least_direct_gap_at": "zone-boundary point k = (0.5, 0, 0)", "band_gap_with_spin_orbit_eV": 5.41}, "structure": {"cell": {"a": 7.689, "b": 5.641, "c": 14.198, "beta": 107.77}, "sites": [["Cd", "2a", 0, 0, 0], ["C", "4e", 0.0833, -0.0015, 0.3972], ["C", "4e", 0.3555, 0.6881, 0.134], ["C", "4e", 0.4365, 0.0322, 0.0945], ["C", "4e", 0.4585, 0.199, 0.3282], ["N", "4e", 0.1196, 0.1746, 0.4429], ["N", "4e", 0.2915, 0.6031, 0.5857], ["N", "4e", 0.4108, 0.082, 0.854], ["H", "4e", 0.2647, 0.5455, 0.1378], ["H", "4e", 0.2821, 0.0166, 0.8393], ["H", "4e", 0.3583, 0.0744, 0.2863], ["H", "4e", 0.4342, 0.2085, 0.0647], ["S", "4e", 0.0294, 0.7448, 0.8323]], "relaxed_in": "r²SCAN+rVV10", "starting_structure": "a measured one from the Crystallography Open Database"}, "ground_state": {"method": "r²SCAN+rVV10", "program": "dft", "energy_above_hull_meV_per_atom": 196, "band_gap_eV": 4.58, "magnetic_order": "none"}, "notes_on_the_results": {"notes": ["Spin–orbit coupling doesn't change the gap in r²SCAN on this structure, and so is taken not to change HSE06's.", "The remaining notes are on the crystal's structure and ground state.", "Its volume ends 6% smaller than in the measured structure from which it began. The calculation leaves out thermal and zero-point expansion."], "on_the_method": {"known_error": "In our tests on crystals other than halides to which it gave 4 to 6 eV, HSE06 missed 14 measured band gaps by 0.4 eV on average, nearly always too narrow, and 28 edges of absorption by as much, either way."}}, "run_times": {"this_property": ["HSE06 single point with band energies (50 atoms, 12 k-points, bands at 6 k-points): 39 s on 16 vCPUs (AMD EPYC).", "r²SCAN single point, 2 runs (50 atoms): 8 s (18 k-points) and 16 s (72 k-points) on 16 vCPUs (AMD EPYC).", "r²SCAN single point with band energies, 2 runs (50 atoms, 18 k-points): 11 s (bands at 21 k-points) and 22 s (bands at 58 k-points) on 16 vCPUs (AMD EPYC).", "r²SCAN+SOC single point with band energies (50 atoms, 18 k-points, with a search for the band edges over many further k-points): 36 s on 16 vCPUs (AMD EPYC).", "Together these used 35 vCPU-minutes.", "Of these, the runs added for a study of the band edges with spin–orbit coupling (methods run: r²SCAN, r²SCAN+SOC) used 25 vCPU-minutes.", "A calculation may also rest on runs that weren't added for it."]}}